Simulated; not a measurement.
{"formula": "CaIrZn3", "space_group": "P4/nmm", "property": "dilute substitutional solute", "of": {"solute": "Mg"}, "method": {"name": "r²SCAN supercell, relaxed in a fixed cell and corrected for its strain", "program": "dft", "known_error": "In pure non-magnetic metals, plain r²SCAN missed 22 measured heats of solution by 0.13 eV on average and up to 0.5, 32 changes of volume by 0.6 Å³ and up to 3.8, with transition metals' the worst, and 18 bindings with a vacancy by 0.07 eV and up to 0.2, and all three heats at saturation were 0.3 to 0.7 eV too high; no compound was checked."}, "notes": ["One atom of Mg took the place of one of Zn or Ca or Ir in a supercell of 60 atoms that repeats every 10.1 Å, and the atoms were relaxed in the fixed cell. Each of four unlike sites was calculated.", "An element's sites are numbered in the order in which the structure lists them.", "The values leave out spin–orbit coupling."], "structure": {"origin_choice": 2, "cell": {"a": 6.128, "c": 5.12}, "sites": [["Ca", "2a", 0.75, 0.25, 0], ["Ir", "2c", 0.25, 0.25, 0.2792], ["Zn", "2c", 0.25, 0.25, 0.804], ["Zn", "4e", 0, 0, 0.5]], "relaxed_in": "r²SCAN", "starting_structure": "a calculated one from the Open Quantum Materials Database"}, "values": {"replaces": "Zn", "site": ["Zn", "4e", 0, 0, 0.5], "heat_of_solution_from_its_element_eV": -0.03, "chemical_potential_of_the_replaced_atom_for_that_heat_from_its_element_eV": -0.19, "heat_of_solution_at_saturation_eV": 0.45, "change_of_volume_Å3_per_solute_atom": 3.7}, "ground_state": {"method": "r²SCAN", "program": "dft", "energy_above_hull_meV_per_atom": 40, "magnetic_order": "none"}, "notes_on_the_results": {"notes": ["Its heat of solution on Zn2 is −0.03 eV, counted from hcp Mg (space group P6_3/mmc). By these energies the host lies above a mixture of other phases, and so can't grow in equilibrium. The conditions that those would set stand in for its growth, with a chemical potential, counted from the element at 0 K, of −0.19 eV for Zn. The heat would be 0.21 eV on Zn1, 0.66 eV on Ca and 0.68 eV on Ir. At saturation the heat on Zn2 is 0.45 eV, with chemical potentials, counted from the elements at 0 K, of −0.47 eV for Mg and −0.19 eV for Zn, in equilibrium with solid CaZn₅ from the Materials Project, solid CaIrZn₂ (structure by analogy), solid Ca₂Ir₃Zn₁₄ from our own calculations and solid Mg₂IrZn₃ from Alexandria. That heat depends on how stable solid CaIrZn₂, solid Ca₂Ir₃Zn₁₄ and solid Mg₂IrZn₃ really are, for which only a predicted structure was used. The higher the heat at saturation, the less dissolves. The host lies 40 meV per atom above its competing phases of other formulas, and is taken as level with them for the chemical potentials, which is a convention: setting them by the host and some of those phases could move a heat by many times that much.", "With the Mg on Zn2, relaxing moves the nearest atoms: 2 Ir by 0.08 Å outwards; 2 Zn by 0.07 Å outwards. The Mg stays on the site, and as nearest neighbours has 2 Ir at 2.53 Å and 2 Zn at 2.74 Å. By the cell's stress and the host's bulk modulus, each atom of Mg would swell the crystal by 3.7 Å³, or 19% of a mean atom's volume. This state has no moments, and no run started with one on the solute.", "On Zn1 the Mg would change the volume by +7.0 Å³, and has 2 Ir at 2.53 to 2.77 Å and 4 Zn at 2.75 Å. On Ca it would change the volume by −5.7 Å³, and has 12 Zn at 3.08 to 3.33 Å and 4 Ir at 3.18 to 3.51 Å. On Ir it would change the volume by +6.6 Å³, and has 6 Zn at 2.51 to 2.87 Å.", "No site between the atoms was calculated. Each cell was relaxed again after the Mg had been pushed 0.3 Å off its place, so that no symmetry could hold it. That gained no more than 0.02 eV. A lower form may still have been missed. Zero-point motion and the entropy of vibrations are left out."]}, "run_times": {"this_property": ["Choice of a supercell: 2 s on 16 vCPUs (AMD EPYC).", "r²SCAN single point, 3 runs (10 atoms, 864 k-points): 76 s to 2.3 min each on 4 vCPUs (Intel Xeon), summing to 5.4 min.", "r²SCAN single point, 10 runs (60 atoms): from 95 s (16 k-points, spin-polarised) to 6.9 min (144 k-points) on 16 vCPUs, summing to 32 min.", "r²SCAN relaxation in a fixed cell, 12 runs (60 atoms, 16 k-points): from 28 s to 3.5 min (both of those: 5 steps) on 16 vCPUs, summing to 18 min.", "Together these used 14 vCPU-hours.", "Its runs, timed or not, include those on the perfect crystal, but not any shared ones behind its elements' energies and its competing phases."]}}